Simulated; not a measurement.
{"formula": "C16H16N2", "space_group": "P2_1/c", "property": "band gap", "method": {"name": "HSE06, without phonons or spin–orbit coupling, but for the values that name the coupling", "program": "dft", "known_error": ""}, "notes": ["Coordinates of k are in the reciprocal axes of the conventional cell."], "values": {"band_gap_eV": 3.16, "gap_type": "direct", "valence_top_at": "zone-boundary point k = (0.5, 0, 0)", "conduction_bottom_at": "zone-boundary point k = (0.5, 0, 0)", "least_direct_gap_eV": 3.16, "band_gap_with_spin_orbit_eV": 3.16}, "structure": {"cell": {"a": 5.913, "b": 12.992, "c": 8.467, "beta": 103.34}, "sites": [["C", "4e", 0.0541, 0.2406, 0.5005], ["C", "4e", 0.0794, 0.0812, 0.3554], ["C", "4e", 0.1561, 0.5931, 0.2254], ["C", "4e", 0.1809, 0.1565, 0.4669], ["C", "4e", 0.1793, 0.7514, 0.0782], ["C", "4e", 0.2203, 0.5082, 0.8203], ["C", "4e", 0.2675, 0.5184, 0.3458], ["C", "4e", 0.2821, 0.6784, 0.191], ["H", "4e", 0.1371, 0.2024, 0.0886], ["H", "4e", 0.166, 0.5803, 0.8673], ["H", "4e", 0.2039, 0.5184, 0.6902], ["H", "4e", 0.1876, 0.0571, 0.8506], ["H", "4e", 0.281, 0.6846, 0.5506], ["H", "4e", 0.3632, 0.1494, 0.5275], ["H", "4e", 0.4038, 0.0039, 0.3753], ["H", "4e", 0.4632, 0.6853, 0.2537], ["N", "4e", 0.4594, 0.5402, 0.4481]], "relaxed_in": "r²SCAN+rVV10", "starting_structure": "a measured one from the Crystallography Open Database"}, "ground_state": {"method": "r²SCAN+rVV10", "program": "dft", "energy_above_hull_meV_per_atom": 189, "band_gap_eV": 2.45, "magnetic_order": "none"}, "notes_on_the_results": {"notes": ["Spin–orbit coupling doesn't change the gap in r²SCAN on this structure, and so is taken not to change HSE06's.", "The remaining notes are on the crystal's structure and ground state.", "Its volume ends 9% smaller than in the measured structure from which it began. The calculation leaves out thermal and zero-point expansion."]}, "run_times": {"this_property": ["HSE06 single point with band energies (68 atoms, 16 k-points, bands at 5 k-points): 40 s on 32 vCPUs (Intel Xeon).", "r²SCAN single point, 2 runs (68 atoms): 11 s (20 k-points) and 14 s (72 k-points) on 16 vCPUs (Intel Xeon).", "r²SCAN single point with band energies, 3 runs (68 atoms, 20 k-points): from 19 s (bands at 23 k-points) to 26 s (bands at 20 k-points) on 16 vCPUs (Intel Xeon), summing to 69 s.", "r²SCAN+SOC single point with band energies (68 atoms, 20 k-points, with a search for the band edges over many further k-points): 33 s on 16 vCPUs (Intel Xeon).", "Together these used 55 vCPU-minutes.", "Of these, the runs added for a study of the band edges with spin–orbit coupling (methods run: r²SCAN, r²SCAN+SOC) used 34 vCPU-minutes.", "A calculation may also rest on runs that weren't added for it."]}}